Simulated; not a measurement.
{"formula": "MnIr4", "space_group": "I4/m", "property": "magnetic ground state among collinear orders", "method": {"name": "r²SCAN", "program": "dft", "known_error": "On metals of V to Ni other than oxides and halides in our tests, it told rightly whether a magnet has a net moment or is an antiferromagnet in 82 of 96, made strong magnets' net moments 14% too large on average, and gave moments to 13 of 22 that have no magnetic order. Its competing phases and elements may have used one too. Put on one zero, their energies agreed within 0.13 meV per atom in nine of ten, but about one magnetic run in fifty ended in another state."}, "notes": ["The moments are spins alone, and a site's is that within a sphere whose radius is about 0.4 of its atom's shortest bond.", "The values with spin–orbit coupling rest on a further run, with no atom moved and the spins started along c. All the others leave it out.", "r²SCAN can give a metal moments that are too large, or that the real one lacks, and can choose the wrong order."], "caution": "Some of these results are doubtful; see the notes after them.", "values": {"magnetic_order": "antiferromagnetic", "kind_of_order_is_decided_in_this_method": true, "net_moment_μB_per_formula_unit": 0.0, "site_moments_μB": {"Mn": [3.54, -3.54]}, "with_spin_orbit": {"sizes_of_spin_moments_μB": {"Mn": 3.51}}, "without_it_on_the_same_k_points": {"sizes_of_spin_moments_μB": {"Mn": 3.53}}, "list_of_orders": [{"order": "the ground state's order (spins opposed in none of the Mn–Mn pairs at 3.85 Å, all at 4.69 Å and none at 6.04 Å)", "energy_meV_per_magnetic_atom": -99}, {"order": "spins opposed in all of the Mn–Mn pairs at 3.85 Å, half at 4.69 Å and none at 6.04 Å", "energy_meV_per_magnetic_atom": -92}, {"order": "spins opposed in none of the Mn–Mn pairs at 3.85 Å, half at 4.69 Å and all at 6.04 Å", "energy_meV_per_magnetic_atom": -71}, {"order": "spins opposed in all of the Mn–Mn pairs at 3.85 Å, half at 4.69 Å and half at 6.04 Å", "energy_meV_per_magnetic_atom": -68}, {"order": "parallel spins", "energy_meV_per_magnetic_atom": 0}]}, "structure": {"cell": {"a": 6.044, "c": 3.837}, "sites": [["Mn", "2a", 0, 0, 0], ["Ir", "8h", 0.1986, 0.3976, 0]], "relaxed_in": "r²SCAN", "starting_structure": "a calculated one, made by putting other elements into a structure from the Materials Project or the Crystallography Open Database and relaxing it with the learned potential PET-OMat"}, "ground_state": {"method": "r²SCAN", "program": "dft", "energy_above_hull_meV_per_atom": 17}, "notes_on_the_results": {"notes": ["By their coarse meshes of k-points, the list's energies can be several meV off.", "Spins are parallel out to 3.84 Å, and opposed in all of the Mn–Mn pairs at 4.68 Å and in none at 6.04 Å. The spins form alternating (100) layers, 3.0 Å apart.", "This is the lowest state found from six collinear starts. The list's distances and energies, per Mn, are from rougher runs with fewer k-points, on the structure relaxed from parallel spins. With the two compared states relaxed and with the full k-points, this state lies 109 meV per Mn below parallel spins. The list leaves out further states, from −61 up.", "By our own fit to the orders' energies, the couplings compete. So a non-collinear order, which this search leaves out, may be lower."]}}